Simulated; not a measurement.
{"formula": "AlRhO2", "space_group": "P6_3/mmc", "property": "plasma frequency and Fermi velocity", "method": {"name": "r²SCAN", "program": "The DFT code and BoltzTraP2 26.3.1", "known_error": "In our tests on 28 metals, its plasma frequencies missed the measured ones by 13% in the median and were mostly too high, most of all in the magnets Fe and FeSn, at 1.7 and 2.6 times the measured."}, "notes": ["BoltzTraP2 interpolated the bands from 540 irreducible k-points. The sums over the Fermi surface are at 300 K, without spin–orbit coupling. The plasma frequency is Drude's, unscreened. All electrons are taken to have one mean free path λ, which isn't calculated. Correlations that make electrons heavier are left out.", "These are the figures of the magnetic order that is given, and can change much with that order.", "The remaining notes are on the crystal's structure and ground state.", "Without a U, r²SCAN can turn an insulating oxide or halide with moments into a metal.", "r²SCAN can give a metal moments that are too large, or that the real one lacks, and can choose the wrong order."], "caution": "The crystal's structure or ground state is in some doubt; see the notes after the results.", "structure": {"cell": {"a": 2.775, "c": 12.056}, "sites": [["Al", "2a", 0, 0, 0], ["Rh", "2c", "1/3", "2/3", 0.25], ["O", "4f", "1/3", "2/3", 0.081]], "relaxed_in": "r²SCAN", "starting_structure": "a calculated one from the Alexandria database"}, "values": {"plasma_frequency_eV": 5.6, "rms_fermi_velocity_1e5_m_per_s": 5.02, "resistivity_times_mean_free_path_1e-16_ohm_m2": 10.2, "lowest_plasma_frequency_eV": 1.09, "highest_plasma_frequency_eV": 6.82, "resistivity_times_mean_free_path_along_best_axis_1e-16_ohm_m2": 7.08, "resistivity_times_mean_free_path_along_worst_axis_1e-16_ohm_m2": 79.3, "spin_polarisation_of_current_percent": 10}, "ground_state": {"method": "r²SCAN", "program": "dft", "energy_above_hull_meV_per_atom": 95, "magnetic_order": "ferromagnetic", "kind_of_order_is_decided_in_this_method": false}, "notes_on_the_results": {"notes": ["The plasma frequency is 6.82 eV in the ab plane and 1.09 along c, with a root mean square of 5.60.", "The resistivity times λ is 7.08 × 10⁻¹⁶ Ω m² in the ab plane and 79.3 along c, with a harmonic mean of 10.2.", "The mean plasma frequency is 4.15 eV for the majority spin and 3.76 eV for the minority spin, which add in squares. In these sums the two spins have 0.09 and 0.39 states per eV and atom, with root-mean-square velocities of 8.79 and 3.72 × 10⁵ m/s. With one relaxation time, the current's spin polarisation is 10%, in favour of the majority spin.", "The remaining notes are on the crystal's structure and ground state.", "The magnetic order is undecided, since the lowest states are too close to rank with confidence."]}, "run_times": {"this_property": ["r²SCAN single point with band energies, 5 runs (8 atoms, 1,296 k-points, spin-polarised): from 7 s (bands at 540 k-points) to 11 s (bands at 320 k-points) on 16 vCPUs (AMD EPYC), summing to 46 s.", "BoltzTraP2, band interpolation and Boltzmann transport, 3 runs (8 atoms): from 21 s (11 bands, 99 irreducible k-points) to 30 s (12 bands, 540 irreducible k-points) on 4 vCPUs (Intel Xeon), summing to 74 s.", "Together these used 17 vCPU-minutes."]}}